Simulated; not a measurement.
{"formula": "Y2Rh4Sn3", "space_group": "Cmce", "property": "Bader charges", "method": {"name": "r²SCAN, with Bader's analysis of the density", "program": "our DFT code", "known_error": "In our tests on over 100 crystals, our DFT code's and VASP's mean charges of an element differed by 0.01 e in the median, and by about 0.3 e at most, in perchlorates, where our DFT code's match a calculation with all the electrons."}, "notes": ["Sites are numbered by element in the order of the structure's list, and are given only where an element's atoms differ by 0.05 e or more.", "A Bader charge is not an oxidation state: in a salt it's usually smaller, and in an alloy it also counts how the atoms share the space.", "Our own script averages the atoms' charges, and gives any maximum of the density on a bond between two like atoms of a non-metal or metalloid to those atoms.", "Electrons between the atoms, as in an electride, count as an atom's unless the density has a maximum there.", "The values leave out spin–orbit coupling."], "structure": {"cell": {"a": 5.944, "b": 16.008, "c": 7.366}, "sites": [["Y", "8f", 0, 0.1029, 0.4208], ["Rh", "8e", 0.25, 0.4298, 0.25], ["Rh", "8f", 0, 0.171, 0.0233], ["Sn", "4a", 0, 0, 0], ["Sn", "8e", 0.25, 0.2641, 0.25]], "relaxed_in": "r²SCAN", "starting_structure": "a calculated one from the Alexandria database"}, "values": {"mean_charges_e": {"Y": 1.72, "Rh": -1.04, "Sn": 0.23}, "charges_of_unlike_sites_e": {"Rh1": -1.01, "Rh2": -1.06, "Sn1": 0.16, "Sn2": 0.27}, "mean_basin_volumes_Å3": {"Y": 15.7, "Rh": 21.3, "Sn": 19.5}}, "ground_state": {"method": "r²SCAN", "program": "our DFT code", "energy_above_hull_meV_per_atom": 40, "magnetic_order": "none"}, "run_times": {"this_property": ["Our DFT code, r²SCAN single point with Bader charges (18 atoms, 270 k-points): 26 s on 16 vCPUs (AMD EPYC)."]}}